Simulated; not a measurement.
{"formula": "HfFeNi4", "space_group": "F-43m", "property": "magnetocrystalline anisotropy and orbital moments", "method": {"name": "r²SCAN with spin–orbit coupling, by second variation with a local stand-in for r²SCAN's exchange–correlation kernel in the spins' response", "program": "dft", "known_error": "We haven't tested its orbital moments against measurements."}, "notes": ["Orbital moments are means over a site's atoms, within atomic spheres, in second variation, and positive where parallel to the atom's spin.", "The finest k-mesh has 512 points, with 53 empty bands and a smearing of 0.1 eV.", "The remaining notes are on the crystal's structure and ground state.", "r²SCAN puts the magnetic metals Cr, Fe and Co too low in energy beside many of their compounds, so one that has been made can seem unstable, most of all where that element is among its competing phases.", "r²SCAN can give a metal moments that are too large, or that the real one lacks, and can choose the wrong order."], "values": {"anisotropy_constant_MJ_per_m3": null, "spin_magnetisation_T": 0.66, "orbital_moments_μB": {"spins along a": {"Hf": -0.014, "Fe": 0.077, "Ni": 0.027}}}, "structure": {"cell": {"a": 6.674}, "sites": [["Hf", "4a", 0, 0, 0], ["Fe", "4c", 0.25, 0.25, 0.25], ["Ni", "16e", 0.624, 0.624, 0.624]], "relaxed_in": "r²SCAN", "starting_structure": "a calculated one from the Alexandria database"}, "ground_state": {"method": "r²SCAN", "program": "dft", "energy_above_hull_meV_per_atom": 86, "magnetic_order": "ferromagnetic"}, "notes_on_the_results": {"notes": ["Spin–orbit coupling is added to the collinear state by second variation. In r²SCAN the spin moments within atomic spheres are Hf −0.18, Fe 3.24, Ni 0.43 μB.", "The crystal and its order are cubic, so to second order in the coupling no direction is favoured. The fourth-order constant that is left isn't calculated. In a metal it is usually some hundredths of a MJ/m³, but can be much more where an atom has a large orbital moment."]}, "run_times": {"this_property": ["r²SCAN single point with force-theorem magnetic anisotropy (6 atoms, 8×8×8 k-mesh, spin-polarised): 76 s on 4 vCPUs (Intel Xeon)."]}}